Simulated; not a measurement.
{"formula": "C10H16N6O4S", "space_group": "P-1", "property": "relaxed structure and formation energy", "method": {"name": "r²SCAN+rVV10", "program": "dft", "known_error": "On molecular and organic crystals with hydrogen in our tests, none with a Hubbard U, it put 14 formation energies 0.1 eV per atom below their measured enthalpies, and made volumes 5% too small, on average. Its competing phases and elements may have used any of our builds. Put on one zero, their energies agreed within 0.13 meV per atom in nine of ten, but about one magnetic run in fifty ended in another state."}, "notes": ["The hull is built from a list of measured and predicted phases of these elements, in the same method. Most of those were relaxed by a learned potential and then loosely by DFT, which in a few left the potential's cell as it was.", "The formation energy leaves out zero-point energy, which matters with so much hydrogen, and in our tests those of compounds rich in N–H bonds lay 0.06 to 0.19 eV per atom below their measured enthalpies.", "The cohesive energy is relative to free atoms, and not to free molecules.", "An organic compound can lie far above the hull and still keep, since its bonds change only over high barriers.", "The groups are judged by their atoms' distances, and leave out bonds to metals.", "A label such as C1 counts that element's sites, in the structure's order.", "The formation energy is relative to graphite, H₂ molecules, O₂ molecules, N₂ molecules and orthorhombic S₈.", "Our list of phases has no other structure of this formula, so none was compared.", "In a crystal of molecules, the gap in r²SCAN+rVV10 was typically 35 to 45% narrower than by G₀W₀ in our tests."], "caution": "Some of these results are doubtful; see the notes after them.", "values": {"formation_energy_eV_per_atom": -0.379, "energy_above_hull_meV_per_atom": 116, "cohesive_energy_eV_per_atom": 4.64, "band_gap_eV": 4.19, "gap_is_direct": true, "least_direct_gap_eV": 4.19, "density_g_per_cm3": 1.61, "volume_Å3_per_atom": 8.84, "magnetic_order": "none", "covalent_groups_of_non_metals_per_formula_unit": {"C3H7N6": 1, "C7H7O3S": 1, "H2O": 1}, "dimensions_of_bonding": 0, "is_polar": false, "nearest_neighbours_Å": {"H–O": 0.97, "H–N": 1.01, "C–H": 1.08, "C–N": 1.32, "C–C": 1.39, "O–S": 1.46}, "neighbours": {"C1, C4 and C9": "3 N at 1.32 to 1.36 Å", "C2": "3 C (1 at 1.39, 1 at 1.40 and 1 at 1.50 Å)", "C3, C5, C7 and C10": "1 H at 1.08 Å and 2 C at 1.39 to 1.40 Å (C–C–C 119 to 121°)", "C6": "3 H at 1.09 Å and 1 C at 1.50 Å", "C8": "2 C at 1.39 Å (120° apart) and 1 S at 1.76 Å", "H1, H4, H7, H8, H9, H11 and H16": "1 C at 1.08 to 1.09 Å", "H2 and H13": "1 N at 1.01 Å, facing 1 O at 2.00 to 2.04 Å (N–H···O 134 to 165°)", "H3 and H10": "1 N at 1.02 Å, facing 1 O at 1.87 to 1.99 Å (N–H···O 170°)", "H5 and H15": "1 N at 1.02 to 1.03 Å, facing 1 N at 1.96 to 1.97 Å (N–H···N 175 to 179°)", "H6": "1 N at 1.05 Å, facing 1 O at 1.62 Å (N–H···O 174°)", "H12 and H14": "1 O at 0.97 Å, facing 1 O at 1.81 to 1.84 Å (O–H···O 146 to 149°)", "O1, O2 and O4": "1 S at 1.46 to 1.47 Å", "O3": "2 H at 0.97 Å (111° apart)", "N1, N4 and N6": "2 H at 1.01 to 1.03 Å (117 to 119° apart) and 1 C at 1.32 to 1.33 Å", "N2": "1 H at 1.05 Å and 2 C at 1.36 Å (C–N–C 120°)", "N3 and N5": "2 C at 1.32 to 1.35 Å (116° apart)", "S": "3 O (1 at 1.46 and 2 at 1.47 Å) and 1 C at 1.76 Å"}, "lowest_mixture_of_other_formulas": [{"formula": "NH4CH2O2N", "space_group": "Ibam", "share_of_atoms": 0.595, "formation_energy_eV_per_atom": -0.731, "structure_is_from": "the Materials Project"}, {"formula": "C", "share_of_atoms": 0.198}, {"formula": "C3H6N6", "space_group": "P2_1/c", "share_of_atoms": 0.09, "formation_energy_eV_per_atom": -0.23}, {"formula": "(NH4)2S5", "space_group": "P2_1/c", "share_of_atoms": 0.068, "formation_energy_eV_per_atom": -0.3, "structure_is_from": "the Materials Project"}, {"formula": "(NH4)2S", "space_group": "Fm-3m", "share_of_atoms": 0.05, "formation_energy_eV_per_atom": -0.377, "structure_is_from": "OQMD"}], "energy_above_that_mixture_meV_per_atom": 116}, "structure": {"cell": {"a": 6.272, "b": 7.152, "c": 15.344, "alpha": 98.71, "beta": 89.93, "gamma": 105.87}, "sites": [["C", "2i", 0.0203, 0.2698, 0.0875], ["C", "2i", 0.0427, 0.2672, 0.4998], ["C", "2i", 0.0197, 0.7906, 0.659], ["C", "2i", 0.0956, 0.4452, 0.8677], ["C", "2i", 0.1232, 0.2654, 0.4151], ["C", "2i", 0.1961, 0.3217, 0.5799], ["C", "2i", 0.187, 0.7863, 0.4911], ["C", "2i", 0.2472, 0.8426, 0.6486], ["C", "2i", 0.2775, 0.6808, 0.9794], ["C", "2i", 0.3319, 0.8405, 0.5645], ["H", "2i", 0.046, 0.2046, 0.2757], ["H", "2i", 0.0795, 0.7843, 0.2239], ["H", "2i", 0.1607, 0.1853, 0.8209], ["H", "2i", 0.1517, 0.432, 0.6283], ["H", "2i", 0.153, 0.0402, 0.0559], ["H", "2i", 0.1691, 0.492, 0.1932], ["H", "2i", 0.1842, 0.1924, 0.6117], ["H", "2i", 0.2519, 0.7846, 0.4255], ["H", "2i", 0.3004, 0.3093, 0.4063], ["H", "2i", 0.2918, 0.2208, 0.1437], ["H", "2i", 0.3685, 0.3794, 0.5633], ["H", "2i", 0.4066, 0.7152, 0.2819], ["H", "2i", 0.4723, 0.8723, 0.0803], ["H", "2i", 0.4599, 0.5072, 0.2738], ["H", "2i", 0.4536, 0.3434, 0.9529], ["H", "2i", 0.5094, 0.8843, 0.557], ["O", "2i", 0.3166, -0.004, 0.8137], ["O", "2i", 0.3673, 0.9566, 0.2816], ["O", "2i", 0.3435, 0.5735, 0.2775], ["O", "2i", 0.4692, 0.7245, 0.7634], ["N", "2i", 0.0616, 0.2744, 0.8145], ["N", "2i", 0.0444, 0.4432, 0.1426], ["N", "2i", 0.1402, 0.7955, 0.975], ["N", "2i", 0.1635, 0.1684, 0.0981], ["N", "2i", 0.2594, 0.5047, 0.9286], ["N", "2i", 0.4431, 0.7422, 0.0397], ["S", "2i", 0.429, 0.9059, 0.7424]], "relaxed_in": "r²SCAN+rVV10", "before_relaxation": {"source": "a measured one from the Crystallography Open Database", "space_group": "P-1", "cell": {"a": 6.413, "b": 7.285, "c": 15.654, "alpha": 97.23, "beta": 92.62, "gamma": 105.2}, "sites": [["C", "2i", 0.0203, 0.2623, 0.0866], ["C", "2i", 0.0302, 0.2652, 0.4984], ["C", "2i", 0.0342, 0.804, 0.6566], ["C", "2i", 0.0845, 0.4558, 0.87], ["C", "2i", 0.1057, 0.2589, 0.4169], ["C", "2i", 0.1853, 0.3287, 0.5787], ["C", "2i", 0.19, 0.7911, 0.4963], ["C", "2i", 0.2549, 0.8603, 0.6498], ["C", "2i", 0.2759, 0.6817, 0.978], ["C", "2i", 0.3337, 0.8533, 0.5693], ["H", "2i", 0.02, 0.1916, 0.2893], ["H", "2i", 0.0647, 0.7432, 0.2193], ["H", "2i", 0.1279, 0.2162, 0.8232], ["H", "2i", 0.1408, 0.4228, 0.6167], ["H", "2i", 0.1437, 0.0527, 0.0647], ["H", "2i", 0.157, 0.4672, 0.1794], ["H", "2i", 0.185, 0.2198, 0.6074], ["H", "2i", 0.2441, 0.7874, 0.4422], ["H", "2i", 0.2541, 0.2981, 0.4117], ["H", "2i", 0.2643, 0.2014, 0.1368], ["H", "2i", 0.3288, 0.3839, 0.5629], ["H", "2i", 0.458, 0.6608, 0.2737], ["H", "2i", 0.4655, 0.8453, 0.07], ["H", "2i", 0.4685, 0.4734, 0.2547], ["H", "2i", 0.469, 0.3326, 0.9593], ["H", "2i", 0.4822, 0.8902, 0.5641], ["O", "2i", 0.3317, 0.0405, 0.8046], ["O", "2i", 0.3693, 0.9428, 0.2804], ["O", "2i", 0.3831, 0.5444, 0.2632], ["O", "2i", 0.4634, 0.7698, 0.7757], ["N", "2i", 0.0446, 0.2904, 0.8187], ["N", "2i", 0.0518, 0.4323, 0.1394], ["N", "2i", 0.1437, 0.7976, 0.9737], ["N", "2i", 0.1587, 0.1604, 0.0972], ["N", "2i", 0.2521, 0.5096, 0.9287], ["N", "2i", 0.4437, 0.738, 0.0363], ["S", "2i", 0.4345, 0.938, 0.7437]]}}, "measured": ["Measured at an unlisted temperature: a = 6.413 Å, b = 7.285 Å, c = 15.654 Å, α = 97.23°, β = 92.62° and γ = 105.20° (Li et al., Acta Crystallographica E, 2005; COD 2205604). The relaxed volume is 6.3% smaller. In the measured cell, the relaxed fractional coordinates put the farthest atom 0.58 Å from its measured place. One S atom's 3 nearest O in the measured crystal lie at a mean of 1.43 Å, and in the relaxed one the same atoms lie at a mean of 1.47 Å. Either the calculation or the measurement may be at fault, since published coordinates are often much less sure than the cell."], "notes_on_the_results": {"notes": ["DFT reaches this structure both by itself and after a learned potential has taken the relaxation's first steps. No distortion of lower symmetry was looked for, except any that an order of spins or orbitals brings, so the crystal may be unstable against one.", "The crystal's relaxation moved far from the starting structure.", "Its volume ends 6% smaller than in the measured structure from which it began. The calculation leaves out thermal and zero-point expansion.", "The strongest bonds, judged by their lengths, form separate C₇H₇O₃S, C₃H₇N₆ and H₂O groups, and the shortest contact between those is H–O at 1.62 Å. Between atoms other than H it is O–N at 2.67 Å.", "No moments survive from a start with parallel spins.", "The band gap is direct, at the zone-boundary point k = (0.5, 0, 0). The valence bands are as high at the zone-boundary point k = (0.5, 0, −0.5), to within 0.01 eV. The conduction bands are as low at a point near k = (0.41, −0.19, 0.47), to within 0.01 eV. Here k is in the reciprocal axes of the conventional cell."]}, "run_times": {"relaxation_and_ground_state": ["The learned potential PET-MAD, first guess at the structure, which DFT may not use (74 atoms): 58 s on 4 vCPUs (AMD EPYC).", "r²SCAN+rVV10 single point, 2 runs (74 atoms, 16 k-points, spin-polarised): 17 to 20 s each on 16 vCPUs (AMD EPYC).", "r²SCAN+rVV10 relaxation, 5 runs (74 atoms): from 14 s (18 k-points, 2 steps) to 54 s (16 k-points, 15 steps) on 16 vCPUs (AMD EPYC), summing to 2.5 min.", "r²SCAN+rVV10 single point with band energies, 2 runs (74 atoms, 18 k-points): 26 s (bands at 59 k-points) and 34 s (bands at 83 k-points) on 16 vCPUs (AMD EPYC).", "Together these used 70 vCPU-minutes."]}}